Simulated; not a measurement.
{"formula": "Y(CN2)F", "space_group": "P2_1/m", "property": "Seebeck coefficient against doping and temperature", "of": {"carriers": "holes"}, "method": {"name": "Boltzmann equation at a constant relaxation time, on HSE06's bands with spin–orbit coupling, as our own script fitted them to its levels and r²SCAN's", "program": "The DFT code and BoltzTraP2 26.3.1", "known_error": "In our only tests with gaps over 1 eV in r²SCAN, on three oxides and TiCoSb, whose gaps reach 2.2 eV, it fell short of all 14 measured coefficients, typically by a third."}, "notes": ["BoltzTraP2 interpolated the bands from 419 k-points that symmetry leaves distinct, and misses further points near the edges by about 1 meV.", "Each mass is that of one parabolic band with as many holes and the same conductivity or Seebeck coefficient.", "While one sign of carrier conducts, the coefficient depends on how the relaxation time changes with energy, and not on its length. The second set of values has scattering in proportion to the density of states, which in doped crystals missed measurements by more, nearly always falling short, and sometimes had the wrong sign.", "Doping only moves the Fermi level in the static crystal's bands, which is crude at 10²¹ per cm³. Phonon drag and polarons are left out, and whether the crystal can be so doped or so heated isn't calculated.", "The remaining notes are on the crystal's structure and ground state.", "The gap in r²SCAN is typically 20 to 30% too narrow, by our tests."], "caution": "Some of these results are doubtful; see the notes after them.", "values": {"net_doping_per_cm3": [1e+18, 1e+19, 1e+20, 1e+21], "seebeck_coefficient_microvolt_per_K": {"300 K": [563, 365, 170, 69], "600 K": [661, 463, 271, 128], "900 K": [734, 536, 341, 171]}, "seebeck_coefficient_with_scattering_by_density_of_states_microvolt_per_K": {"300 K": [540, 342, 143, -19], "600 K": [598, 400, 202, 37], "900 K": [653, 455, 258, 89]}, "seebeck_coefficient_by_axis_microvolt_per_K": {"best conducting": {"300 K": [567, 369, 175, 75], "600 K": [670, 472, 280, 133], "900 K": [740, 542, 347, 172]}, "second": {"300 K": [556, 357, 159, 41], "600 K": [636, 438, 244, 112], "900 K": [714, 516, 322, 166]}, "third": {"300 K": [716, 523, 366, 118], "600 K": [790, 592, 388, 150], "900 K": [788, 589, 388, 174]}}, "conductivity_over_relaxation_time_1e18_per_ohm_m_s": {"300 K": [0.033, 0.33, 3.2, 19], "600 K": [0.025, 0.25, 2.4, 18], "900 K": [0.02, 0.2, 2.0, 17]}, "conductivity_over_relaxation_time_by_axis_1e18_per_ohm_m_s": {"best conducting": {"300 K": [0.064, 0.64, 6.2, 43], "600 K": [0.052, 0.52, 5.1, 41], "900 K": [0.043, 0.43, 4.3, 37]}, "second": {"300 K": [0.034, 0.34, 3.3, 12], "600 K": [0.023, 0.23, 2.2, 13], "900 K": [0.017, 0.17, 1.6, 12]}, "third": {"300 K": [0.00022, 0.0022, 0.026, 1.4], "600 K": [0.00067, 0.0068, 0.074, 1.1], "900 K": [0.00082, 0.0082, 0.084, 0.9]}}, "fermi_level_below_the_valence_band_top_eV": {"300 K": [-0.11, -0.05, 0.02, 0.16], "600 K": [-0.28, -0.16, -0.04, 0.13], "900 K": [-0.48, -0.3, -0.12, 0.09]}, "conductivity_mass_in_electron_masses": {"300 K": [0.86, 0.86, 0.89, 1.5], "600 K": [1.1, 1.1, 1.2, 1.6], "900 K": [1.4, 1.4, 1.4, 1.7]}, "seebeck_mass_in_electron_masses": {"300 K": [1.7, 1.7, 1.6, 2.4], "600 K": [1.8, 1.8, 1.9, 2.5], "900 K": [2.1, 2.1, 2.2, 2.5]}, "highest_power_factor_over_relaxation_time_1e10_W_per_m_K2_s": {"300 K": 9.2, "600 K": 30, "900 K": 49}, "doping_at_that_power_factor_per_cm3": {"300 K": 1e+20, "600 K": 1e+21, "900 K": 1e+21}, "seebeck_coefficient_at_that_power_factor_microvolt_per_K": {"300 K": 170, "600 K": 128, "900 K": 171}, "gap_of_these_bands_eV": 4.56}, "structure": {"cell": {"a": 5.421, "b": 3.504, "c": 6.452, "beta": 97.38}, "sites": [["Y", "2e", 0.1443, 0.25, 0.2687], ["C", "2e", 0.3517, 0.25, 0.8318], ["N", "2e", 0.1381, 0.25, 0.8803], ["N", "2e", 0.5595, 0.25, 0.7831], ["F", "2e", 0.8346, 0.25, 0.4867]], "relaxed_in": "r²SCAN", "starting_structure": "a calculated one from the Alexandria database"}, "ground_state": {"method": "r²SCAN", "program": "dft", "energy_above_hull_meV_per_atom": 12, "magnetic_order": "none"}, "notes_on_the_results": {"notes": ["The bands are r²SCAN's, corrected by a fit to HSE06's own levels at 65 k-points. Near the edges the fit misses a point that is left out of it by about 1 meV, on average.", "The bands have a gap of 4.56 eV, against a gap of 3.73 eV in r²SCAN with spin–orbit coupling.", "Within 0.3 eV of their top, the valence bands have maxima at the zone-boundary point k = (0.5, 0, −0.5) (one valley) and at a point near k = (0.5, 0.07, −0.5) (2 valleys, 0.15 eV lower). Here k is in the reciprocal axes of the conventional cell. Valleys with a barrier of under 15 meV between them count as one.", "The values without an axis are for grains of all orientations side by side. In so low a symmetry the axes are the conductivity's principal ones, which are found anew at each doping and temperature. It can conduct under 5% as well along the third as it does at best, so the coefficient there is of little use.", "The highest power factor is sought among the dopings of 10¹⁷ to 10²¹ per cm³ that give the coefficient the carriers' own sign, and leave the Fermi level within 0.5 eV of the gap. At 600 and 900 K it is still rising at one of those limits."]}, "run_times": {"this_property": ["r²SCAN+SOC single point with band energies, 5 runs (10 atoms, 80 k-points): from 6 s (bands at 18 k-points) to 29 s (bands at 185 k-points) on 16 vCPUs, summing to 76 s.", "Gaussian-process model of a hybrid's correction to the bands, 3 runs: 2 s each on 4 vCPUs (AMD EPYC), summing to 6 s.", "HSE06+SOC single point with band energies, 2 runs (10 atoms, 48 k-points, light settings): 46 s (bands at 20 k-points) and 55 s (bands at 27 k-points) on 16 vCPUs (Intel Xeon).", "BoltzTraP2, band interpolation and Boltzmann transport (10 atoms, 6 bands, 419 irreducible k-points): 9 s on 4 vCPUs (AMD EPYC).", "BoltzTraP2, band interpolation and search for valleys (10 atoms, 6 bands, 419 irreducible k-points): 6 s on 4 vCPUs (AMD EPYC).", "Together these used 49 vCPU-minutes."]}}